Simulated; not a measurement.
{"series": "Loss of I from MCl2I as a radical, in the gas", "what_changes": "the central atom, M", "about": "These values are gathered from the members' own records, and the series may have further members that aren't given here. A pair of members is compared in the methods that have both. The methods disagree on it if two put it in opposite orders, each by more than any stated margin, and it's otherwise too close to tell if one is within that margin. Signs are counted likewise. A percentage is null where the mean size is within the margin. Agreement between methods doesn't show that they're right.", "quantities": [{"quantity": "the reaction's enthalpy at 298 K, in kJ/mol", "methods_and_checks": [{"for": ["ScCl2I", "YCl2I", "LaCl2I"], "about": "Single points, in Gaussian bases, on PBE0-D3(BJ) structures, with shared vibrational and spin–orbit terms. CCSD(T) is in a triple-zeta basis, with MP2's correction to quadruple zeta. A member may never have been made. The check that follows covers only the members that are marked as within it. On 30 measured transition metals' bond enthalpies (nearly all to F, Cl or methyl, and none of them to Zr or Hf), ωB97M-V is off by a mean of 18 kJ/mol (4.8%), and passes the marks that were set beforehand."}, {"for": ["BCl2I", "GaCl2I", "InCl2I", "PCl2I", "AsCl2I", "SbCl2I", "BiCl2I"], "about": "Single points, in Gaussian bases, on PBE0-D3(BJ) structures, with shared vibrational and spin–orbit terms. CCSD(T) is in a triple-zeta basis, with MP2's correction to quadruple zeta. A member may never have been made. The check that follows covers only the members that are marked as within it. On 36 measured main-group bond enthalpies (nearly all to H, halogens or alkyls, and none of them to Ga or In), ωB97M-V is off by a mean of 10 kJ/mol (3.1%), and passes the marks that were set beforehand."}], "members": [{"member": "ScCl2I", "note": "ωB97M-V's reaction energy is 26 kJ/mol below CCSD(T)'s 390 (both electronic), so the main value is unsure.", "ωB97M-V": 330.5, "PBE0-D3(BJ)": 347.1, "r²SCAN-D4": 354.2, "ωB97M(2)": 351.3, "CCSD(T)": 356.2}, {"member": "YCl2I", "ωB97M-V": 365.1, "PBE0-D3(BJ)": 367.1, "r²SCAN-D4": 369.7, "ωB97M(2)": 367.2, "CCSD(T)": 373.1}, {"member": "LaCl2I", "ωB97M-V": 374.5, "PBE0-D3(BJ)": 373.6, "r²SCAN-D4": 373.6, "ωB97M(2)": 377.0, "CCSD(T)": 373.5}, {"member": "BCl2I", "ωB97M-V": 327.2, "PBE0-D3(BJ)": 326.4, "r²SCAN-D4": 315.0, "ωB97M(2)": 334.8, "CCSD(T)": 330.1}, {"member": "GaCl2I", "ωB97M-V": 267.9, "PBE0-D3(BJ)": 276.8, "r²SCAN-D4": 273.2, "ωB97M(2)": 284.5, "CCSD(T)": 286.3}, {"member": "InCl2I", "ωB97M-V": 246.1, "PBE0-D3(BJ)": 250.3, "r²SCAN-D4": 246.1, "ωB97M(2)": 258.7, "CCSD(T)": 254.9}, {"member": "PCl2I", "note": "It's within the check.", "ωB97M-V": 177.8, "PBE0-D3(BJ)": 187.3, "r²SCAN-D4": 183.2, "ωB97M(2)": 187.6, "CCSD(T)": 183.4}, {"member": "AsCl2I", "note": "It's within the check.", "ωB97M-V": 171.7, "PBE0-D3(BJ)": 190.9, "r²SCAN-D4": 188.0, "ωB97M(2)": 187.5, "CCSD(T)": 183.1}, {"member": "SbCl2I", "note": "It's within the check.", "ωB97M-V": 194.0, "PBE0-D3(BJ)": 212.8, "r²SCAN-D4": 209.9, "ωB97M(2)": 210.2, "CCSD(T)": 205.8}, {"member": "BiCl2I", "ωB97M-V": 175.4, "PBE0-D3(BJ)": 196.9, "r²SCAN-D4": 195.1, "ωB97M(2)": 192.1, "CCSD(T)": 189.4}], "agreement": {"margin": 4.0, "all methods": {"on_each_member's_sign": {"agree": 10, "disagree": 0}, "on_each_pair's_order": {"agree": 40, "disagree": 1, "too_close_to_tell": 4}}, "PBE0-D3(BJ) against ωB97M-V": {"on_each_member's_sign": {"agree": 10, "disagree": 0}, "on_each_pair's_order": {"agree": 41, "disagree": 0, "too_close_to_tell": 4}, "mean_difference": 9.9, "mean_absolute_difference_as_percent_of_the_mean_size": 3.9, "mean_absolute_difference_in_changes_between_members_as_percent_of_their_mean_size": 10.7}, "r²SCAN-D4 against ωB97M-V": {"on_each_member's_sign": {"agree": 10, "disagree": 0}, "on_each_pair's_order": {"agree": 40, "disagree": 1, "too_close_to_tell": 4}, "mean_difference": 7.78, "mean_absolute_difference_as_percent_of_the_mean_size": 4.0, "mean_absolute_difference_in_changes_between_members_as_percent_of_their_mean_size": 13.4}, "ωB97M(2) against ωB97M-V": {"on_each_member's_sign": {"agree": 10, "disagree": 0}, "on_each_pair's_order": {"agree": 41, "disagree": 0, "too_close_to_tell": 4}, "mean_difference": 12.1, "mean_absolute_difference_as_percent_of_the_mean_size": 4.6, "mean_absolute_difference_in_changes_between_members_as_percent_of_their_mean_size": 7.7}, "CCSD(T) against ωB97M-V": {"on_each_member's_sign": {"agree": 10, "disagree": 0}, "on_each_pair's_order": {"agree": 40, "disagree": 0, "too_close_to_tell": 5}, "mean_difference": 10.6, "mean_absolute_difference_as_percent_of_the_mean_size": 4.1, "mean_absolute_difference_in_changes_between_members_as_percent_of_their_mean_size": 9.3}}}, {"quantity": "the length of the bond that breaks, in Å", "methods_and_checks": ["Relaxed in PBE0-D3(BJ), in the DFT code. On 33 measured gas-phase bond lengths, PBE0-D3(BJ) is off by a mean of 0.009 Å (0.5%), and passes the marks that were set beforehand."], "members": [{"member": "ScCl2I", "PBE0-D3(BJ)": 2.646}, {"member": "YCl2I", "PBE0-D3(BJ)": 2.813}, {"member": "LaCl2I", "PBE0-D3(BJ)": 2.97}, {"member": "BCl2I", "PBE0-D3(BJ)": 2.118}, {"member": "GaCl2I", "PBE0-D3(BJ)": 2.443}, {"member": "InCl2I", "PBE0-D3(BJ)": 2.619}, {"member": "PCl2I", "PBE0-D3(BJ)": 2.451}, {"member": "AsCl2I", "PBE0-D3(BJ)": 2.548}, {"member": "SbCl2I", "PBE0-D3(BJ)": 2.706}, {"member": "BiCl2I", "PBE0-D3(BJ)": 2.782}]}]}